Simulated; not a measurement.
{"formula": "CuMgO2", "space_group": "Cmmm", "property": "band gap", "method": {"name": "HSE06, without phonons or spin–orbit coupling", "program": "dft", "known_error": "In our tests HSE06 left no gap in two magnets that are measured to have one of about 1 eV or more."}, "notes": ["The calculation keeps the crystal's symmetry, so it could miss a gap that needs orbitals or charges to order, or atoms to pair.", "The remaining notes are on the crystal's structure and ground state.", "Without a U, r²SCAN can turn an insulating oxide or halide with moments into a metal.", "r²SCAN can give a metal moments that are too large, or that the real one lacks, and can choose the wrong order."], "structure": {"cell": {"a": 5.467, "b": 10.644, "c": 2.861}, "sites": [["Cu", "2a", 0, 0, 0], ["Cu", "2b", 0.5, 0, 0], ["Mg", "4f", 0.25, 0.25, 0.5], ["O", "4i", 0, 0.1742, 0], ["O", "4j", 0, 0.3889, 0.5]], "relaxed_in": "r²SCAN", "starting_structure": "a calculated one from the Alexandria database"}, "values": {"band_gap_eV": 0.0, "sizes_of_the_largest_moments_within_atomic_spheres_μB": {"Cu": 0.4}}, "ground_state": {"method": "r²SCAN", "program": "dft", "energy_above_hull_meV_per_atom": 132, "band_gap_eV": 0.0, "magnetic_order": "antiferromagnetic"}, "notes_on_the_results": {"notes": ["The bands touch, cross or nearly do, so any gap is under 0.05 eV.", "The band edges aren't followed once the gap has closed, so how far the bands overlap or have crossed is unknown.", "The remaining notes are on the crystal's structure and ground state.", "Another structure of this formula, one from the Materials Project in space group Cmme, lies 94 meV per atom below the crystal."]}, "run_times": {"this_property": ["HSE06 single point with band energies, 3 runs (16 atoms, 120 k-points, spin-polarised): from 55 s (bands at 11 k-points) to 68 s (bands at 21 k-points) on 16 vCPUs (AMD EPYC), summing to 3.0 min.", "PBEsol+U single point (16 atoms, 20 k-points, spin-polarised): 7 s on 4 vCPUs (AMD EPYC).", "HSE06 single point (16 atoms, 120 k-points, spin-polarised): 40 s on 16 vCPUs (AMD EPYC).", "Together these used 59 vCPU-minutes."]}}